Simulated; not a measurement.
{"formula": "Ti2Co3Zn2", "space_group": "R-3m", "property": "electric field gradients and quadrupole couplings", "method": {"name": "r²SCAN", "program": "dft", "known_error": "In our tests on 74 crystals, none a known magnet or with a U, 83 quadrupole couplings lay typically 10% from the measured ones, but small ones can be far off, and in four salts with nearly degenerate d orbitals Fe's Mössbauer splittings were mostly 1.6 to 3 times too large."}, "notes": ["The gradients are for atoms at rest. Vzz is the tensor's principal value of largest size. A coupling is the size of eQVzz/h, for the isotope's tabulated quadrupole moment Q (Stone, IAEA, INDC(NDS)-0833, 2021). A site's number counts its element's sites in the structure's order.", "The gradients are those of the magnetic state, whose order, uneven filling of the orbitals or slight distortion can give a site a gradient or an asymmetry that the structure's symmetry forbids. Where it makes a site's atoms differ, the largest is given. An NQR line leaves out the hyperfine field of that order, which would split it.", "The remaining notes are on the crystal's structure and ground state.", "r²SCAN puts the magnetic metals Cr, Fe and Co too low in energy beside many of their compounds, so one that has been made can seem unstable, most of all where that element is among its competing phases.", "r²SCAN can give a metal moments that are too large, or that the real one lacks, and can choose the wrong order."], "caution": "Some of these results are doubtful; see the notes after them.", "structure": {"cell": {"a": 4.128, "c": 18.911}, "sites": [["Ti", "6c", 0, 0, 0.3862], ["Co", "3a", 0, 0, 0], ["Co", "6c", 0, 0, 0.2581], ["Zn", "6c", 0, 0, 0.1318]], "relaxed_in": "r²SCAN", "starting_structure": "a calculated one from the Alexandria database"}, "values": {"sites": {"Ti": {"Vzz_1e21_V_per_m2": 4.39, "asymmetry": 0.0, "isotope": "49Ti", "quadrupole_coupling_size_MHz": 26.2, "highest_NQR_line_MHz": 5.62}, "Co1": {"Vzz_1e21_V_per_m2": -2.26, "asymmetry": 0.0, "Vzz_axis": "along c (towards a neighbouring Zn)", "isotope": "59Co", "quadrupole_coupling_size_MHz": 23.0, "highest_NQR_line_MHz": 4.92}, "Co2": {"Vzz_1e21_V_per_m2": 3.41, "asymmetry": 0.0, "Vzz_axis": "along c (along its bonds to Ti and Zn)", "isotope": "59Co", "quadrupole_coupling_size_MHz": 34.7, "highest_NQR_line_MHz": 7.43}, "Zn": {"Vzz_1e21_V_per_m2": -3.15, "asymmetry": 0.0, "isotope": "67Zn", "quadrupole_coupling_size_MHz": 9.29, "highest_NQR_line_MHz": 2.79}}}, "ground_state": {"method": "r²SCAN", "program": "dft", "energy_above_hull_meV_per_atom": 116, "magnetic_order": "antiferromagnetic"}, "notes_on_the_results": {"notes": ["By Löwdin's projections, Co1's d orbitals hold 7.90 electrons, and dxy + dx²−y² − (dxz + dyz)/2 − dz² is −0.06, with z along the axis of Vzz; Co2's d orbitals hold 8.03 electrons, and dxy + dx²−y² − (dxz + dyz)/2 − dz² is +0.10, with z along the axis of Vzz. These counts move charge from anions to cations, so they compare only between sites with like neighbours, and to about 0.03 electron. A positive imbalance makes Vzz more positive, but uneven p orbitals, which aren't counted, often outweigh it.", "At Ti and Zn, a coarser mesh of k-points may change the gradient by up to a quarter, or by 0.04 × 10²¹ V/m² where it is small."]}, "run_times": {"this_property": ["r²SCAN single point with electric field gradients, 2 runs (14 atoms, spin-polarised): 37 s (675 k-points) and 43 s (1,024 k-points) on 16 vCPUs (Intel Xeon).", "r²SCAN single point (14 atoms, 675 k-points, spin-polarised): 19 s on 16 vCPUs (AMD EPYC).", "Together these used 26 vCPU-minutes."]}}